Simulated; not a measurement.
{"formula": "Rb2BaFeO4", "space_group": "I-4", "property": "band gap", "method": {"name": "HSE06, without phonons or spin–orbit coupling", "program": "dft", "known_error": "In our tests on 44 magnetic insulators of 3d metals, HSE06 missed the measured gap, mostly an edge of absorption, by 0.7 eV on average, and was usually too wide."}, "notes": ["Whether the gap is direct is judged in the zone of the magnetic cell, which is twice as large as the crystal's primitive cell and folds its bands.", "Excitations within a partly filled d shell can absorb light far below this gap.", "The remaining notes are on the crystal's structure and ground state.", "r²SCAN+U can choose the wrong magnetic order, or give one to a crystal that really has none."], "structure": {"cell": {"a": 6.383, "c": 7.731}, "sites": [["Rb", "2a", 0, 0, 0], ["Rb", "2c", 0, 0.5, 0.25], ["Ba", "2b", 0, 0, 0.5], ["Fe", "2d", 0, 0.5, 0.75], ["O", "8g", 0.17, 0.3005, 0.6629]], "relaxed_in": "r²SCAN+U (U = 2.5 eV on Fe)", "starting_structure": "a calculated one from the Alexandria database"}, "values": {"band_gap_eV": 2.9, "gap_type": "indirect", "least_direct_gap_eV": 3.0, "sizes_of_the_largest_moments_within_atomic_spheres_μB": {"Fe": 3.04, "O": 0.12}}, "ground_state": {"method": "r²SCAN+U", "program": "dft", "energy_above_hull_meV_per_atom": 68, "band_gap_eV": 1.68, "magnetic_order": "antiferromagnetic"}, "run_times": {"this_property": ["HSE06 single point with band energies (16 atoms, 24 k-points, bands at 5 k-points, spin-polarised): 57 s on 16 vCPUs (Intel Xeon)."]}}